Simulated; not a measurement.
{"formula": "BaV2O5(SeO3)", "space_group": "Pnma", "property": "electric field gradients and quadrupole couplings", "method": {"name": "r²SCAN", "program": "dft", "known_error": "In our tests on 74 crystals, 83 quadrupole couplings of various elements lay typically 10% from the measured ones, and within 25% four times in five, though small ones can be far off."}, "notes": ["The gradients are for atoms at rest. Vzz is the tensor's principal value of largest size. A coupling is the size of eQVzz/h, for the isotope's tabulated quadrupole moment Q (Stone, IAEA, INDC(NDS)-0833, 2021). A site's number counts its element's sites in the structure's order.", "The remaining notes are on the crystal's structure and ground state.", "In our tests on thirteen oxides of pentavalent V, the gap in r²SCAN was from 13% narrower than the measured one to 30% wider, and more often wider."], "structure": {"cell": {"a": 14.051, "b": 5.366, "c": 9.02}, "sites": [["Ba", "4c", 0.0784, 0.25, 0.199], ["V", "4c", 0.2868, 0.25, 0.4404], ["V", "4c", 0.3391, 0.25, 0.0313], ["Se", "4c", 0.1021, 0.25, 0.7798], ["O", "4c", 0.2754, 0.25, 0.1878], ["O", "4c", 0.3043, 0.25, 0.614], ["O", "4c", 0.451, 0.25, 0.079], ["O", "4c", 0.4851, 0.25, 0.7373], ["O", "8d", 0.112, 0.0041, 0.9061], ["O", "8d", 0.1932, 0.0133, 0.4226]], "relaxed_in": "r²SCAN", "starting_structure": "a measured one from the Crystallography Open Database"}, "values": {"sites": {"Ba": {"Vzz_1e21_V_per_m2": 3.75, "asymmetry": 0.77, "isotope": "137Ba", "quadrupole_coupling_size_MHz": 21.4, "highest_NQR_line_MHz": 11.7}, "V1": {"Vzz_1e21_V_per_m2": -2.94, "asymmetry": 0.03, "Vzz_axis": "at 18° to its shortest bond (to O)", "isotope": "51V", "quadrupole_coupling_size_MHz": 3.7, "highest_NQR_line_MHz": 0.792}, "V2": {"Vzz_1e21_V_per_m2": -3.38, "asymmetry": 0.36, "Vzz_axis": "towards a neighbouring O", "isotope": "51V", "quadrupole_coupling_size_MHz": 4.25, "highest_NQR_line_MHz": 0.899}, "Se": {"Vzz_1e21_V_per_m2": -36.6, "asymmetry": 0.25}, "O1": {"Vzz_1e21_V_per_m2": -2.53, "asymmetry": 0.28, "isotope": "17O", "quadrupole_coupling_size_MHz": 1.57, "highest_NQR_line_MHz": 0.463}, "O2": {"Vzz_1e21_V_per_m2": -2.47, "asymmetry": 0.06, "isotope": "17O", "quadrupole_coupling_size_MHz": 1.53, "highest_NQR_line_MHz": 0.458}, "O3": {"Vzz_1e21_V_per_m2": -1.81, "asymmetry": 0.49, "isotope": "17O", "quadrupole_coupling_size_MHz": 1.12, "highest_NQR_line_MHz": 0.322}, "O4": {"Vzz_1e21_V_per_m2": 14.2, "asymmetry": 0.22, "isotope": "17O", "quadrupole_coupling_size_MHz": 8.81, "highest_NQR_line_MHz": 2.62}, "O5": {"Vzz_1e21_V_per_m2": 12.9, "asymmetry": 0.15, "isotope": "17O", "quadrupole_coupling_size_MHz": 7.97, "highest_NQR_line_MHz": 2.38}, "O6": {"Vzz_1e21_V_per_m2": 3.75, "asymmetry": 0.13, "isotope": "17O", "quadrupole_coupling_size_MHz": 2.32, "highest_NQR_line_MHz": 0.695}}}, "ground_state": {"method": "r²SCAN", "program": "dft", "energy_above_hull_meV_per_atom": 0, "magnetic_order": "none"}, "notes_on_the_results": {"notes": ["By Löwdin's projections, V1's d orbitals hold 3.18 electrons, and dxy + dx²−y² − (dxz + dyz)/2 − dz² is −0.24, with z along the axis of Vzz; V2's d orbitals hold 3.28 electrons, and dxy + dx²−y² − (dxz + dyz)/2 − dz² is −0.15, with z along the axis of Vzz. These counts move charge from anions to cations, so they compare only between sites with like neighbours, and to about 0.03 electron. A positive imbalance makes Vzz more positive, but uneven p orbitals, which aren't counted, often outweigh it."]}, "run_times": {"this_property": ["r²SCAN single point with electric field gradients (48 atoms, 60 k-points): 25 s on 16 vCPUs (AMD EPYC).", "r²SCAN single point (48 atoms, 60 k-points): 34 s on 16 vCPUs (AMD EPYC).", "Together these used 16 vCPU-minutes."]}}